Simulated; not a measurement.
{"formula": "Sr3Pt2P3", "space_group": "Cmcm", "property": "electric field gradients and quadrupole couplings", "method": {"name": "r²SCAN", "program": "dft", "known_error": "In our tests on 74 crystals, 83 quadrupole couplings of various elements lay typically 10% from the measured ones, and within 25% four times in five, though small ones can be far off."}, "notes": ["The gradients are for atoms at rest. Vzz is the tensor's principal value of largest size. A coupling is the size of eQVzz/h, for the isotope's tabulated quadrupole moment Q (Stone, IAEA, INDC(NDS)-0833, 2021). A site's number counts its element's sites in the structure's order.", "Spin–orbit coupling is left out, which can move the gradients at and beside Pt. In our tests it moved some heavy elements' by next to nothing, and Bi's in Bi₂Se₃ by over half."], "caution": "Some of these results are doubtful; see the notes after them.", "values": {"sites": {"Sr1": {"Vzz_1e21_V_per_m2": -5.17, "asymmetry": 0.23, "Vzz_axis": "along c (towards a neighbouring P)", "isotope": "87Sr", "quadrupole_coupling_size_MHz": 38.1, "highest_NQR_line_MHz": 6.33}, "Sr2": {"Vzz_1e21_V_per_m2": -5.25, "asymmetry": 0.3, "Vzz_axis": "at 29° to its shortest bond (to P)", "isotope": "87Sr", "quadrupole_coupling_size_MHz": 38.7, "highest_NQR_line_MHz": 6.41}, "Pt": {"Vzz_1e21_V_per_m2": null}, "P1": {"Vzz_1e21_V_per_m2": 3.19, "asymmetry": 0.42}, "P2": {"Vzz_1e21_V_per_m2": 6.7, "asymmetry": 1.0}}}, "structure": {"cell": {"a": 4.217, "b": 11.125, "c": 15.496}, "sites": [["Sr", "4c", 0, 0.0467, 0.25], ["Sr", "8f", 0, 0.3438, 0.094], ["Pt", "8f", 0, 0.3712, 0.6168], ["P", "4c", 0, 0.7525, 0.25], ["P", "8f", 0, 0.0698, 0.0539]], "relaxed_in": "r²SCAN", "starting_structure": "a calculated one from the Alexandria database"}, "ground_state": {"method": "r²SCAN", "program": "dft", "energy_above_hull_meV_per_atom": 72, "magnetic_order": "none"}, "notes_on_the_results": {"notes": ["In 10²¹ V/m², Vzz comes out as +43.7 (asymmetry 0.15) at Pt. That isn't given as a value, since it's what is left of large parts that cancel, on which our codes have disagreed.", "At P1 and P2, a coarser mesh of k-points may change the gradient by up to a quarter, or by 0.04 × 10²¹ V/m² where it is small.", "Where the asymmetry is near 1, Vzz's sign and axis say little."]}, "run_times": {"this_property": ["r²SCAN single point with electric field gradients, 2 runs (16 atoms): 13 s (288 k-points) and 16 s (576 k-points) on 16 vCPUs (AMD EPYC)."]}}